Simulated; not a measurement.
{"formula": "SrMgPd2Ga4", "space_group": "R-3m", "property": "Bader charges", "method": {"name": "r²SCAN, with Bader's analysis of the density", "program": "our DFT code", "known_error": "In our tests on over 100 crystals, our DFT code's and VASP's mean charges of an element differed by 0.01 e in the median, and by about 0.3 e at most, in perchlorates, where our DFT code's match a calculation with all the electrons."}, "notes": ["Sites are numbered by element in the order of the structure's list, and are given only where an element's atoms differ by 0.05 e or more.", "A Bader charge is not an oxidation state: in a salt it's usually smaller, and in an alloy it also counts how the atoms share the space.", "Our own script averages the atoms' charges, and gives any maximum of the density on a bond between two like atoms of a non-metal or metalloid to those atoms.", "Electrons between the atoms, as in an electride, count as an atom's unless the density has a maximum there."], "structure": {"cell": {"a": 4.324, "c": 29.244}, "sites": [["Sr", "3a", 0, 0, 0], ["Mg", "3b", 0, 0, 0.5], ["Pd", "6c", 0, 0, 0.221], ["Ga", "6c", 0, 0, 0.1191], ["Ga", "6c", 0, 0, 0.4046]], "relaxed_in": "r²SCAN", "starting_structure": "a calculated one from the Alexandria database"}, "values": {"mean_charges_e": {"Sr": 1.37, "Mg": 1.62, "Pd": -1.08, "Ga": -0.21}, "charges_of_unlike_sites_e": {"Ga1": -0.03, "Ga2": -0.39}, "mean_basin_volumes_Å3": {"Sr": 21.3, "Mg": 5.6, "Pd": 22.9, "Ga": 21.3}}, "ground_state": {"method": "r²SCAN", "program": "our DFT code", "energy_above_hull_meV_per_atom": 104, "magnetic_order": "none"}, "run_times": {"this_property": ["Our DFT code, r²SCAN single point with Bader charges (8 atoms, 722 k-points): 29 s on 4 vCPUs (Intel Xeon)."]}}